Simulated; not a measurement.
{"material": "amorphous Ge₂₃Sb₂₃Te₅₄", "family": "selector and phase-change alloys", "design": {"base": "Te", "second": "Ge", "second_percent": 23, "third": "Sb", "third_percent": 23, "fourth": null, "fourth_percent": 0}, "nominal_atomic_percent": {"Ge": 23.0, "Sb": 23.0, "Te": 54.0}, "method": "A learned potential (a NEP) cooled 6 melts of about 100 atoms (starting temperature 1200 K) at 0.7 to 6.3 K/ps, under 0.3 GPa, and another, PET-MAD, annealed them. r²SCAN+rVV10 then relaxed each glass's atoms and volume at 0 K. The melts were cooled under a load, which was chosen to bring six trial glasses near their measured densities. So fast a quench leaves more disorder than a real glass has, and the composition may really crystallise or unmix. The cells were relaxed in r²SCAN+rVV10 at one k-point, without spin, first by VASP and then more tightly by our DFT code, which moved a cell's atoms by up to 1.21 Å. The density, the neighbours, the spectrum and HSE06's levels are our DFT code's, of the cells as it left them. The moduli, the formation energy and any dielectric constant are VASP's, of the cells as VASP had left them. A cell counts as relaxed if no force is over 0.15 eV/Å. A learned potential proposes how the ions follow a strain or a field, and directions in which it slides are pinned. That can leave one cell's modulus a fifth too high. The moduli are Voigt's averages, an upper bound. Neighbours are counted within 0.4 Å of the sum of their covalent radii but not across four-membered rings, and their means are over the atoms. The mean bond length averages each kind of bond's median. The formation energy is from the elements' crystals and molecules, whose runs had their own cutoff and k-meshes, with no correction. The electrons' responses are plain r²SCAN's. The spectrum is our DFT code's, of independent electrons on a 2×2×2 mesh, with the empty bands raised by HSE06's shift. Tauc's line is fitted where α is 100,000 to 400,000 per cm. The index is at 1550 nm, from that spectrum alone. The index leaves out the defects' absorption, below the Tauc gap or under 0.25 eV in r²SCAN. A nearly gapless cell's index can be a fifth from the others'. The gap between a cell's HSE06 levels is left out where its gap at Γ in r²SCAN+rVV10 is under 0.25 eV, as such a cell may have a lower state with spin. In plain r²SCAN the mean gap of the cells whose HSE06 gaps are given is 0.54 eV at Γ, but 0.36 eV on the spectrum's mesh, so a gap at Γ can overstate a cell's band gap.", "check_against_measurements": {"summary": "Against measurements on chalcogenide films and glasses, this method's mean error, and its root-mean-square error in a change, were: density 3% low and 4% (32 cases, and 1 with no value); Young's modulus 14% low and 20% (32 cases); index 7% high and 11% (18 cases); dielectric constant κ 4% high and 24% (8 cases, and 2 with no value); Tauc gap 22% low and 29% (27 cases). Over amorphous materials of all sorts, they were 1% high and 2% for 50 bond lengths, and 1% high and 13% for 53 coordination numbers. Between like materials the Tauc gap did no better than predicting no change. There were too few cases to judge dielectric constant κ. No formation energy or thermal conductivity was compared. The check didn't have our DFT code's relaxation, spectra and levels, so the errors with those are untested.", "properties": {"density": {"bar": "met", "least_change_taken_as_resolved": "10%"}, "Young's modulus": {"bar": "missed, with an error in a change of 20%, against a bar of 13% and 44% for predicting no change", "least_change_taken_as_resolved": "22%"}, "refractive index": {"bar": "missed, with an error in a change of 11%, against a bar of 3.5% and 22% for predicting no change", "least_change_taken_as_resolved": "13%"}, "mean bond length": {"bar": "missed, with an error in a change of 2.7% among films, against a bar of 2% and 22% for predicting no change", "least_change_taken_as_resolved": "4%"}, "mean coordination number": {"bar": "missed, with an error in a change of 13% (15% among films), against a bar of 10% and 69% for predicting no change", "least_change_taken_as_resolved": "17%"}}, "failed": {"Tauc gap, between like materials": "an error in a change of 29%, against a bar of 9% and 24% for predicting no change"}}, "density_g_per_cm3": {"mean": 5.728, "standard_error": 0.035, "cells": 6}, "youngs_modulus_gpa": null, "refractive_index": null, "tauc_gap_ev": {"mean": 0.593, "standard_error": 0.047, "cells": 6}, "mean_coordination": {"mean": 2.83, "standard_error": 0.009, "cells": 6}, "mean_bond_length_angstrom": {"mean": 2.806, "standard_error": 0.003, "cells": 6}, "formation_energy_ev_per_atom": {"mean": 0.033, "standard_error": 0.004, "cells": 6}, "reuss_lower_bound_on_youngs_modulus_gpa": null, "neighbours": {"Ge": {"Ge": {"number": 0.333, "median_distance_angstrom": 2.561}, "Sb": {"number": 0.21, "median_distance_angstrom": 2.73}, "Te": {"number": 2.826, "median_distance_angstrom": 2.73}}, "Sb": {"Ge": {"number": 0.21, "median_distance_angstrom": 2.73}, "Sb": {"number": 0.391, "median_distance_angstrom": 2.916}, "Te": {"number": 2.703, "median_distance_angstrom": 2.896}}, "Te": {"Ge": {"number": 1.204, "median_distance_angstrom": 2.73}, "Sb": {"number": 1.151, "median_distance_angstrom": 2.896}, "Te": {"number": 0.043, "median_distance_angstrom": 2.899}}}, "spectrum": {"note": "Near and below the gap it includes the defect states that so fast a quench leaves. There one cell's transition can dominate, and so coarse a mesh can exaggerate it.", "photon_energy_ev": [0.1, 0.6, 1.1, 1.6, 2.1, 2.6, 3.1, 3.6], "epsilon_2": [0.0, 3.391, 9.622, 16.838, 20.751, 21.387, 19.45, 16.144]}, "each_cells_hse06_gap_between_levels_at_gamma_ev": [0.908, 0.662, 0.789, 0.664, null, 0.788], "hse06_shift_of_the_spectrum_ev": 0.248, "each_cells_refractive_index": [4.852, null, 4.894, 4.857, 5.297, 4.626], "notes_on_the_results": {"why_null": "Values of refractive_index and each_cells_refractive_index that aren't known to be sound are left out. Values of youngs_modulus_gpa and reuss_lower_bound_on_youngs_modulus_gpa that aren't known to be sound are left out.", "remarks": ["5 of the 6 melts showed Bragg peaks at first, and ended amorphous only when cooled again, faster.", "Cell 1 gave no response to a field. As VASP had left it, its electrons didn't converge along every axis, and its response is left out.", "Cell 2 gave no response to a field. As VASP had left it, its gap in r²SCAN is under 0.25 eV on the spectrum's finer mesh, which is too narrow for a finite field, and its response is left out.", "Cell 3 gave no response to a field. As VASP had left it, its gap in r²SCAN is under 0.25 eV, which is too narrow for a finite field.", "HSE06's highest filled and lowest empty levels at Γ may be a defect's.", "HSE06's shift is how much further apart it puts the six levels on each side of the gap, on average, than r²SCAN does.", "Tauc's line is fitted to the cells' mean r²SCAN spectrum of independent electrons, raised by HSE06's shift, where α is 100,000 to 400,000 cm⁻¹.", "The cells that have a spectrum have a mean density of 5.728 g/cm³."]}, "run_times": ["melt and quench on a learned NEP in LAMMPS, and an anneal on PET-MAD-S 1.6, 6 runs (96 to 104 atoms): 1,016 to 1,507 s each on 4 vCPUs (AMD EPYC).", "r²SCAN+rVV10 relaxation in our DFT code, 6 runs (96 to 104 atoms): 72 to 306 s each on 8 vCPUs (AMD EPYC, Intel Xeon).", "r²SCAN optical spectrum and HSE06 levels in our DFT code, 6 runs (96 to 104 atoms): 137 to 305 s each on 16 vCPUs (AMD EPYC)."]}